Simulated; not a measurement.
{"formula": "Sr4Ru4O11", "space_group": "Pm", "property": "relaxed structure and formation energy", "method": {"name": "r²SCAN", "program": "dft", "known_error": "On oxides and halides in our tests, it missed measured formation enthalpies by 0.07 eV per atom and volumes by 1% on average. Its competing phases and elements may have used any of our builds. Put on one zero, their energies agreed within 0.13 meV per atom in nine of ten, but about one magnetic run in fifty ended in another state."}, "notes": ["The hull is built from a list of measured and predicted phases of these elements, in the same method. Most of those were relaxed by a learned potential and then loosely by DFT, which in a few left the potential's cell as it was.", "In our tests the cohesive energies of 22 transition metals missed by 0.4 eV per atom on average, and a compound carries its elements' errors in proportion.", "The states at the Fermi level are averaged over about 0.1 eV.", "A label such as Sr1 counts that element's sites, in the structure's order.", "The formation energy is relative to fcc Sr (ferromagnetic in r²SCAN, unlike the real metal; the moments lower that metal by about 8 meV per Sr atom), hcp Ru and O₂ molecules.", "Without a U, r²SCAN can turn an insulating oxide or halide with moments into a metal.", "The calculation leaves out spin–orbit coupling, which is strong on Ru, and can change or remove the moments, and with them the order and any gap.", "r²SCAN can give a metal moments that are too large, or that the real one lacks, and can choose the wrong order."], "values": {"formation_energy_eV_per_atom": -1.952, "energy_above_hull_meV_per_atom": 103, "cohesive_energy_eV_per_atom": 5.3, "band_gap_eV": 0.0, "states_at_fermi_level_per_eV_per_atom": 0.34, "unenhanced_sommerfeld_coefficient_mJ_per_K2_per_mol_of_atoms": 0.81, "density_g_per_cm3": 6.36, "volume_Å3_per_atom": 12.79, "magnetic_order": "ferromagnetic", "kind_of_order_is_decided_in_this_method": true, "net_moment_μB_per_formula_unit": 8.05, "dimensions_of_bonding": 3, "is_polar": true, "nearest_neighbours_Å": {"Ru–O": 1.96, "Sr–O": 2.48}, "neighbours": {"Sr1, Sr2 and Sr4": "10 O at 2.50 to 3.07 Å [more O from 3.18 Å]", "Sr3": "10 O (7 at 2.48 to 2.68 and 3 at 3.10 to 3.15 Å)", "Ru1": "6 O at 1.98 to 2.02 Å [RuO₆ octahedron]", "Ru2": "5 O at 1.96 to 2.03 Å [RuO₅ square pyramid]", "O1": "2 Ru at 2.02 Å (161° apart) and 4 Sr (2 at 2.51 to 2.64 and 2 at 2.96 to 3.07 Å)", "O2 and O4": "2 Ru at 1.99 to 2.03 Å (164 to 166° apart) and 4 Sr at 2.54 to 3.06 Å", "O3": "2 Ru at 1.98 Å (159° apart) and 3 Sr (1 at 2.48, 1 at 2.61 and 1 at 2.97 Å)", "O5 and O7": "2 Ru at 1.96 to 2.01 Å (160 to 162° apart) and 3 Sr at 2.49 to 2.83 Å", "O6": "2 Ru at 1.98 and 2.00 Å (162° apart) and 4 Sr (3 at 2.55 to 2.75 and 1 at 3.15 Å)"}, "shortest_distances_of_other_pairs_Å": {"Sr–Ru": 3.27, "Ru–Ru": 3.84, "Sr–Sr": 3.88}, "lowest_mixture_of_other_formulas": [{"formula": "SrRuO3", "space_group": "Pnma", "share_of_atoms": 0.526, "formation_energy_eV_per_atom": -2.052, "structure_is_from": "the Materials Project"}, {"formula": "Sr4Ru3O10", "space_group": "Cmce", "share_of_atoms": 0.447, "formation_energy_eV_per_atom": -2.18, "structure_is_from": "the Materials Project"}, {"formula": "Ru", "share_of_atoms": 0.026}], "energy_above_that_mixture_meV_per_atom": 103}, "structure": {"cell": {"a": 5.55, "b": 7.868, "c": 5.564, "beta": 90.17}, "sites": [["Sr", "1a", 0, 0, 0], ["Sr", "1a", 0.5003, 0, 0.4877], ["Sr", "1b", 0.0438, 0.5, 0.9835], ["Sr", "1b", 0.5416, 0.5, 0.4821], ["Ru", "2c", 0.0206, 0.2531, 0.4913], ["Ru", "2c", 0.5211, 0.2559, 0.9883], ["O", "1a", 0.0295, 0, 0.5505], ["O", "1a", 0.5175, 0, 0.9432], ["O", "1b", 0.0088, 0.5, 0.4276], ["O", "2c", 0.2438, 0.2343, 0.2113], ["O", "2c", 0.3006, 0.2892, 0.7154], ["O", "2c", 0.7401, 0.2287, 0.2684], ["O", "2c", 0.7939, 0.2843, 0.7699]], "relaxed_in": "r²SCAN", "before_relaxation": {"source": "a calculated one from the Open Quantum Materials Database", "space_group": "Pm", "cell": {"a": 5.568, "b": 7.866, "c": 5.572, "beta": 90.04}, "sites": [["Sr", "1a", 0, 0, 0], ["Sr", "1a", 0.5003, 0, 0.4872], ["Sr", "1b", 0.0553, 0.5, 0.9802], ["Sr", "1b", 0.5512, 0.5, 0.4801], ["Ru", "2c", 0.0263, 0.2532, 0.4913], ["Ru", "2c", 0.5272, 0.2555, 0.9876], ["O", "1a", 0.0393, 0, 0.561], ["O", "1a", 0.5316, 0, 0.9307], ["O", "1b", 0.0155, 0.5, 0.4174], ["O", "2c", 0.2453, 0.2294, 0.2073], ["O", "2c", 0.309, 0.2922, 0.7108], ["O", "2c", 0.7421, 0.2259, 0.2725], ["O", "2c", 0.8034, 0.2898, 0.7716]]}}, "notes_on_the_results": {"notes": ["DFT reaches this structure both by itself and after a learned potential has taken the relaxation's first steps. No distortion of lower symmetry was looked for, except any that an order of spins or orbitals brings, so the crystal may be unstable against one.", "Through their 10 O, Sr1 and Sr2 each share faces with 4 Sr and 4 Ru, edges with 2 Sr and 4 Ru, and corners with 10 Sr. Through their 10 O, Sr3 and Sr4 each share faces with 6 Sr and 4 Ru, edges with 4 Ru, and corners with 8 Sr. Through its 6 O, Ru1 shares faces with 6 Sr, edges with 2 Sr, and corners with 6 Ru (Ru–O–Ru 159 to 164°). Through its 5 O, Ru2 shares faces with 2 Sr, edges with 6 Sr, and corners with 5 Ru (Ru–O–Ru 160 to 166°).", "Another structure of this formula, one built by analogy with a form of Sr₄Fe₄O₁₁, in space group Cmmm, lies 14 meV per atom below the crystal. That structure has a formation energy of −1.966 eV per atom and 12.7 Å³ per atom, and is listed with 19 atoms in its primitive cell. On its own mesh of k-points, that structure's gap is zero in r²SCAN (a full calculation may find another magnetic order, and a gap that differs by about 1 eV)."]}, "run_times": {"relaxation_and_ground_state": ["The learned potential PET-MAD, first guess at the structure, which DFT may not use (19 atoms): 19 s on 4 vCPUs (AMD EPYC).", "r²SCAN single point, 26 runs: from 17 s (19 atoms, 36 k-points, spin-polarised) to 4.2 min (38 atoms, 60 k-points, spin-polarised, light settings) on 4 vCPUs, summing to 44 min.", "r²SCAN single point, 4 runs (38 atoms, spin-polarised): from 4 s (54 k-points, light settings) to 7 s (216 k-points) on one H100 GPU, summing to 21 s.", "r²SCAN single point, 14 runs (spin-polarised): from 13 s (38 atoms, 54 k-points, light settings) to 2.2 min (19 atoms, 432 k-points) on 16 vCPUs, summing to 9.1 min.", "r²SCAN relaxation, 6 runs (spin-polarised): from 19 s (19 atoms, 72 k-points, 4 steps) to 2.6 min (38 atoms, 96 k-points, 8 steps) on 16 vCPUs, summing to 7.8 min.", "r²SCAN relaxation, 3 runs (spin-polarised): from 6 s (19 atoms, 150 k-points, 5 steps) to 12 s (38 atoms, 216 k-points, 6 steps) on one H100 GPU, summing to 25 s.", "r²SCAN single point with band energies, 2 runs (19 atoms, 432 k-points, spin-polarised): 57 s (bands at 50 k-points) and 86 s (bands at 272 k-points) on 16 vCPUs (AMD EPYC).", "Together these used 8.1 vCPU-hours and 45 s of an H100."]}}